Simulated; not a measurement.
{"formula": "Zn2AlO2N", "space_group": "Cmc2_1", "property": "point defect", "of": {"defect": "C on O's site"}, "method": {"name": "DD-RSH-CAM supercell at one k-point, with the atoms held where r²SCAN left them after a search in PBEsol, and corrected for its size", "program": "VASP 6.6.1, with our DFT code for the band gap and the permittivities, and pydefect 0.10.1 for the correction", "known_error": "Four deep acceptors' levels were 0.4 to 1.2 eV deeper than measured."}, "notes": ["Charges from +4 to −2 were calculated, in a supercell of 72 atoms whose images lie 9.5 Å apart. There, at one mean-value k-point, away from Γ, VASP relaxed 27 defect structures with PBEsol, and then, with r²SCAN, the best at each charge that the defect held. A relaxation stops, often at its first step in the second functional, once it is predicted to gain under 4 meV more in the first or 8 meV in the second, and that gain is counted. One that runs out of steps may have up to 50 meV left. The size correction (after Kumagai and Oba) uses a static permittivity of 8.0 to 10.1 by axis.", "The remaining notes are on the crystal's structure and ground state.", "The gap of an oxide of Zn, Cd, In or tetravalent Sn in r²SCAN is often half the real one."], "caution": "Some of these results are doubtful; see the notes after them.", "values": {"stable_charges": null, "transition_levels": null}, "structure": {"cell": {"a": 9.463, "b": 5.531, "c": 5.169}, "sites": [["Zn", "8b", 0.1594, 0.1751, 0], ["Al", "4a", 0, 0.3406, 0.4963], ["O", "8b", 0.1551, 0.1761, 0.6045], ["N", "4a", 0, 0.3548, 0.1405]], "relaxed_in": "r²SCAN", "starting_structure": "a calculated one from the Alexandria database"}, "ground_state": {"method": "r²SCAN", "program": "our DFT code", "energy_above_hull_meV_per_atom": 10, "magnetic_order": "none"}, "notes_on_the_results": {"notes": ["VASP then ran DD-RSH-CAM on eight of the defect's structures and on the perfect cell, with the atoms held. Those are the states that were stable in r²SCAN or might become so, and the hybrid hasn't tested any other charge. The valence-band top is the perfect cell's highest level, moved by r²SCAN's step from its k-point to the true top, and the gap of 4.4 eV is DD-RSH-CAM's by our DFT code. DD-RSH-CAM's share of exact exchange falls from 100% at short range to 24% at long range, which is the inverse of the crystal's electronic permittivity, and is half way between at 0.3 Å.", "Its levels in DD-RSH-CAM aren't settled, since not every run finished soundly.", "Counting from the valence-band top, the study from r²SCAN's energies, in HSE06's gap of 3.3 eV, has (+4/+3) at 1.09 eV; (+3/0) at 1.41 eV; (0/−1) at 2.26 eV; (−1/−2) at 3.20 eV. That puts (+4/+3) 2.22 eV, (+3/0) 1.90 eV, (0/−1) 1.05 eV and (−1/−2) 0.11 eV below HSE06's conduction-band bottom.", "These further numbers aren't settled. By DD-RSH-CAM's own states, at +4, +2, +1, 0, −1 and −2, (+4/+2) lies 2.17 eV above the valence-band top, (+2/0) lies 2.10 eV below the conduction-band bottom, (0/−1) lies 1.40 eV below the conduction-band bottom and (−1/−2) lies 0.52 eV below the conduction-band bottom."]}, "run_times": {"this_property": ["Our DFT code, r²SCAN DFPT permittivity and Born charges with their ground state (12 atoms, 120 k-points, further k-points of its own for the field's response): 18 s on 16 vCPUs (AMD EPYC).", "Our DFT code, RPA@r²SCAN dielectric matrix at one q-point with its ground state (12 atoms, 4 k-points, 1,214 empty bands, 150 eV screening cutoff): 14 s on 16 vCPUs (AMD EPYC).", "Our DFT code, DD-RSH-CAM single point (12 atoms, 105 k-points): 27 s on 16 vCPUs (AMD EPYC).", "Our DFT code, DD-RSH-CAM's screened stand-in single point with band energies (12 atoms, 105 k-points, bands at 4 k-points): 1.7 min on 16 vCPUs (AMD EPYC).", "Our DFT code, r²SCAN single point (12 atoms, 72 k-points): 8 s on 4 vCPUs (AMD EPYC).", "Our DFT code, HSE06 single point with band energies (12 atoms, 105 k-points, bands at 4 k-points): 80 s on 16 vCPUs (AMD EPYC).", "Our DFT code, r²SCAN single point with band energies (12 atoms, 126 k-points, bands at 4 k-points): 25 s on 4 vCPUs (Intel Xeon Platinum 8259CL).", "Our DFT code, r²SCAN DFPT Γ-point phonons, permittivity and Born charges with their ground state (12 atoms, 120 k-points, further k-points of its own for the field's response): 38 s on 16 vCPUs (AMD EPYC).", "pydefect, finite-size charge corrections, 41 runs: 2 to 3 s each on 4 vCPUs, summing to 85 s.", "Its runs, timed or not, include those on the perfect crystal, and the semilocal search for the defect's structures."]}}